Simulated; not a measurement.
{"formula": "Ac2CoFeO6", "space_group": "P4/mmm", "property": "magnetic ground state among collinear orders", "method": {"name": "r²SCAN+U (U = 2.3 eV on Co and 2.5 eV on Fe)", "program": "dft", "known_error": "On oxides and halides with a U in our tests, it told rightly whether a magnet has a net moment or is an antiferromagnet in 158 of 184, missed measured ordered moments by 0.3 μB on average, and gave an order to 10 of 11 that really have none."}, "notes": ["The moments are spins alone, and a site's is that within a sphere whose radius is about 0.4 of its atom's shortest bond.", "A label such as O3 counts that element's sites, in the structure's order.", "The values with spin–orbit coupling rest on a further run, with no atom moved and the spins started along c. All the others leave it out.", "In our tests on oxides, the gap in r²SCAN with a U missed measured ones by 0.5 eV on average, and was about as often too wide as too narrow."], "caution": "Some of these results are doubtful; see the notes after them.", "structure": {"cell": {"a": 5.541, "c": 3.939}, "sites": [["Co", "1a", 0, 0, 0], ["Fe", "1c", 0.5, 0.5, 0], ["Ac", "2e", 0, 0.5, 0.5], ["O", "1b", 0, 0, 0.5], ["O", "1d", 0.5, 0.5, 0.5], ["O", "4j", 0.2457, 0.2457, 0]], "relaxed_in": "r²SCAN+U (U = 2.3 eV on Co and 2.5 eV on Fe)", "starting_structure": "a calculated one from the Alexandria database"}, "values": {"magnetic_order": "antiferromagnetic", "kind_of_order_is_decided_in_this_method": true, "net_moment_μB_per_formula_unit": 0.0, "site_moments_μB": {"Co": [0.2, -0.2], "Fe": [3.89, -3.89], "O3": [0.08, -0.08]}, "with_spin_orbit": {"sizes_of_spin_moments_μB": {"Co": 0.21, "Fe": 3.89}}, "without_it_on_the_same_k_points": {"sizes_of_spin_moments_μB": {"Co": 0.21, "Fe": 3.89}}, "list_of_orders": [{"order": "the ground state's order (spins opposed in all of the Fe–Fe pairs at 3.95 Å and none at 5.54 Å)", "energy_meV_per_magnetic_atom": -122}, {"order": "spins opposed in all of the Fe–Fe pairs at 3.95 Å and half at 5.54 Å", "energy_meV_per_magnetic_atom": -90}, {"order": "spins opposed in all of the Fe–Fe pairs at 3.95 Å and all at 5.54 Å", "energy_meV_per_magnetic_atom": -71}, {"order": "spins opposed in none of the Fe–Fe pairs at 3.95 Å and half at 5.54 Å", "energy_meV_per_magnetic_atom": -6.5}, {"order": "parallel spins", "energy_meV_per_magnetic_atom": 0}]}, "ground_state": {"method": "r²SCAN+U", "program": "dft", "energy_above_hull_meV_per_atom": 8}, "notes_on_the_results": {"notes": ["By their coarse meshes of k-points, the list's energies can be several meV off.", "The crystal lies 8 meV per atom above another structure of this formula, one from our own calculations in space group C2/m.", "Spins are opposed in all of the Fe–Fe pairs at 3.94 Å and in none at 5.54 Å. The spins form alternating (001) layers, 3.9 Å apart. The pairs that O bridges at over 140° are Co–O–Fe at 3.92 Å (180°), all parallel; Co–O–Co at 3.94 Å (180°), all opposed; and Fe–O–Fe at 3.94 Å (180°), all opposed.", "This is the lowest state found from 12 collinear starts. The list's distances and energies, per Fe, are from rougher runs with fewer k-points, on the structure relaxed from parallel spins. With the two compared states relaxed and with the full k-points, this state lies 123 meV per Fe below parallel spins. The list leaves out further states, from +16.3 up.", "A run that starts from free atoms' orbitals, with high parallel spins, ends instead in a metal. That lies 32 meV per atom above the lowest state that a search of the orbitals finds, with both on a starting guess that a learned potential had relaxed and DFT hadn't."]}}